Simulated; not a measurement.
{"formula": "Cs3Pb2Cl9", "space_group": "P-3m1", "property": "plasma frequency and Fermi velocity", "method": {"name": "r²SCAN+rVV10", "program": "The DFT code and BoltzTraP2 26.3.1", "known_error": "In our tests on 28 metals, its plasma frequencies missed the measured ones by 13% in the median and were mostly too high, most of all in the magnets Fe and FeSn, at 1.7 and 2.6 times the measured."}, "notes": ["BoltzTraP2 interpolated the bands from 156 irreducible k-points. The sums over the Fermi surface are at 300 K, without spin–orbit coupling. The plasma frequency is Drude's, unscreened. All electrons are taken to have one mean free path λ, which isn't calculated. Correlations that make electrons heavier are left out."], "caution": "Some of these results are doubtful; see the notes after them.", "values": {"plasma_frequency_eV": 0.52, "rms_fermi_velocity_1e5_m_per_s": 2.92, "resistivity_times_mean_free_path_1e-16_ohm_m2": 547, "lowest_plasma_frequency_eV": 0.09, "highest_plasma_frequency_eV": 0.64, "resistivity_times_mean_free_path_along_best_axis_1e-16_ohm_m2": 369, "resistivity_times_mean_free_path_along_worst_axis_1e-16_ohm_m2": null}, "structure": {"cell": {"a": 7.466, "c": 9.241}, "sites": [["Cs", "1a", 0, 0, 0], ["Cs", "2d", "1/3", "2/3", 0.3444], ["Pb", "2d", "1/3", "2/3", 0.8142], ["Cl", "3e", 0.5, 0, 0], ["Cl", "6i", 0.1649, 0.8351, 0.6652]], "relaxed_in": "r²SCAN+rVV10", "starting_structure": "a calculated one from the Alexandria database"}, "ground_state": {"method": "r²SCAN+rVV10", "program": "dft", "energy_above_hull_meV_per_atom": 36, "magnetic_order": "none"}, "notes_on_the_results": {"notes": ["The plasma frequency is 0.64 eV in the ab plane and 0.09 along c, with a root mean square of 0.52. On their own k-mesh, these sums have 0.039 states per eV and atom at the Fermi level.", "The resistivity times λ is 369 × 10⁻¹⁶ Ω m² in the ab plane and 15000 along c, with a harmonic mean of 547. A product of over 999 isn't given as a value, since it is only rough, and the k-mesh's noise can make it far too low.", "A plasma frequency under 0.2 eV may be mostly the k-mesh's noise.", "In this method it has few carriers, whose number rests on a slight overlap of the bands, so these figures are only rough.", "The remaining notes are on the crystal's structure and ground state.", "The ground state's bands, in r²SCAN+rVV10, touch or overlap only slightly, and that functional can close a real gap."]}, "run_times": {"this_property": ["r²SCAN+rVV10 single point with band energies, 5 runs (14 atoms, 72 k-points): from 16 s (bands at 31 k-points) to 40 s (bands at 320 k-points) on 16 vCPUs (Intel Xeon), summing to 2.2 min.", "BoltzTraP2, band interpolation and Boltzmann transport, 3 runs (14 atoms, 2 bands): from 2 s (31 irreducible k-points) to 2 s (156 irreducible k-points) on 4 vCPUs (AMD EPYC), summing to 6 s.", "Together these used 35 vCPU-minutes."]}}